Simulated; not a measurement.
{"formula": "CuF2", "space_group": "Cmmm", "property": "band gap", "method": {"name": "HSE06, without phonons or spin–orbit coupling", "program": "dft", "known_error": "In our tests on 44 magnetic insulators of 3d metals, HSE06 missed the measured gap, mostly an edge of absorption, by 0.7 eV on average, and was usually too wide."}, "notes": ["Whether the gap is direct is judged in the zone of the magnetic cell, which is twice as large as the crystal's primitive cell and folds its bands.", "Excitations within a partly filled d shell can absorb light far below this gap.", "The remaining notes are on the crystal's structure and ground state.", "r²SCAN can choose the wrong magnetic order, or give one to a crystal that really has none."], "values": {"band_gap_eV": 4.54, "gap_type": "indirect", "least_direct_gap_eV": 4.7, "sizes_of_the_largest_moments_within_atomic_spheres_μB": {"Cu": 0.8}}, "measured": ["Measured on CuF2 (P21/c): ordered moment 0.75 μB (for Cu, at 1.9 K, by neutron diffraction, on a powder)."], "structure": {"cell": {"a": 3.836, "b": 5.052, "c": 3.696}, "sites": [["Cu", "2a", 0, 0, 0], ["F", "2b", 0.5, 0, 0], ["F", "2d", 0, 0, 0.5]], "relaxed_in": "r²SCAN", "starting_structure": "a calculated one from the Open Quantum Materials Database"}, "ground_state": {"method": "r²SCAN", "program": "dft", "energy_above_hull_meV_per_atom": 93, "band_gap_eV": 1.27, "magnetic_order": "antiferromagnetic"}, "notes_on_the_results": {"notes": ["The remaining notes are on the crystal's structure and ground state.", "The crystal's relaxation began in space group P-1 with 3 atoms in the primitive cell, and ended within 0.03 Å of the higher symmetry of space group Cmmm.", "The crystal lies 93 meV per atom above another structure of this formula, a measured one (COD 1533167) in space group P2_1/c."]}, "run_times": {"this_property": ["HSE06 single point with band energies (6 atoms, 112 k-points, bands at 5 k-points, spin-polarised): 13 s on 16 vCPUs (Intel Xeon)."]}}